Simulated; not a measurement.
{"formula": "MnCr3O8", "space_group": "Cmc2_1", "property": "orbital make-up of the electronic states", "method": {"name": "r²SCAN+U (U = 1.7 eV on Mn and 1 eV on Cr), with Löwdin's projections of the states", "program": "our DFT code", "known_error": "In our tests on eleven compounds of Cr to Ni, VASP's U, which acts on other orbitals than our DFT code's, gave the d states 1 to 9 points more of the valence edge, in one made the lowest empty state another band's, and moved the d states' centre up by up to 0.4 eV and the anion's p down by up to 0.6 in the five where those were compared, while another choice of orbitals often changes a share by 10 to 60% of itself."}, "notes": ["Our DFT code projects the states on free atoms' orbitals, made orthogonal by Löwdin's method, and our own script averages over energy, so counts and shares are approximate.", "A shell's centre is the mean energy of the middle 80% of its filled states, over all its element's atoms, and its marks are the means around their 10% and 90% points. Its count includes its share of the bonds, so a formally empty shell has one too.", "What a shell has below the lowest energy that is counted, as in the 2s bands of N, O and F, is left out, so its count can be short.", "Energies are from the valence-band top, and states are counted down to −12 eV. A shell may have gaps between its marks, so its centre is a mean and needn't be a level. Weight in a distant band can pull a mark far out, and the centre too.", "The U lowers the filled states of the shell that it acts on and raises the empty ones, so these figures depend on its size.", "The shares of the highest filled and the lowest empty state are means over any states that are degenerate with them. Those within 0.3 eV can differ, since a flatter band nearby can outweigh that state.", "The rest of the states lies in shells that aren't named, such as most elements' outer s, or in no orbital, as between the atoms. Most metals' empty p shells aren't projected on, so their neighbours' counts and shares take in part of that weight.", "The remaining notes are on the crystal's structure and ground state.", "In our tests on oxides, the gap in r²SCAN with a U missed measured ones by 0.5 eV on average, and was about as often too wide as too narrow.", "r²SCAN+U can choose the wrong magnetic order, or give one to a crystal that really has none."], "caution": "The crystal's structure or ground state is in some doubt; see the notes after the results.", "values": {"filled_shells": {"Mn 3d": {"electrons_per_atom": 4.8, "centre_eV": -4.59, "lower_mark_eV": -6.4, "upper_mark_eV": -2.1}, "Cr 3d": {"electrons_per_atom": 3.9, "centre_eV": -3.25, "lower_mark_eV": -6.0, "upper_mark_eV": -0.6}, "O 2p": {"electrons_per_atom": 4.8, "centre_eV": -3.59, "lower_mark_eV": -5.9, "upper_mark_eV": -1.3}}, "shares_within_0.3_eV_of_the_valence_band_top_percent": {"O 2p": 50, "Cr 3d": 45, "Mn 3d": 1, "the rest": 4}, "shares_within_0.3_eV_of_the_conduction_band_bottom_percent": {"Cr 3d": 55, "O 2p": 39, "Mn 3d": 2, "the rest": 4}, "shares_of_the_highest_filled_state_percent": {"O 2p": 47, "Cr 3d": 47, "Mn 3d": 2, "the rest": 4}, "shares_of_the_lowest_empty_state_percent": {"Cr 3d": 58, "O 2p": 34, "Mn 3d": 3, "the rest": 5}, "other_spins_edge_below_the_valence_band_top_eV": 1.17, "other_spins_edge_above_the_conduction_band_bottom_eV": 1.7, "top_and_bottom_have_opposite_spins": false}, "structure": {"cell": {"a": 5.772, "b": 9.921, "c": 8.716}, "sites": [["Mn", "4a", 0, 0.1599, 0], ["Cr", "4a", 0, 0.3285, 0.2609], ["Cr", "8b", 0.2486, 0.4166, 0.7821], ["O", "4a", 0, 0.0246, 0.1482], ["O", "4a", 0, 0.1753, 0.386], ["O", "4a", 0, 0.3227, 0.8715], ["O", "4a", 0, 0.4968, 0.1739], ["O", "8b", 0.2143, 0.2362, 0.1372], ["O", "8b", 0.2421, 0.0785, 0.8789]], "relaxed_in": "r²SCAN+U (U = 1.7 eV on Mn and 1 eV on Cr)", "starting_structure": "a calculated one from the Materials Project"}, "ground_state": {"method": "r²SCAN+U", "program": "our DFT code", "energy_above_hull_meV_per_atom": 121, "magnetic_order": "ferromagnetic"}, "notes_on_the_results": {"notes": ["The remaining notes are on the crystal's structure and ground state.", "The electrons with a U may settle in several states, and this is the lowest that a search found in this cell."]}, "run_times": {"this_property": ["Our DFT code, r²SCAN+U single point with density of states (24 atoms, 144 k-points, 847-point k-mesh for the density of states, spin-polarised): 2.2 min on 16 vCPUs (AMD EPYC)."]}}